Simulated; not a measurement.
{"formula": "Ca2AgO2(AsO4)", "space_group": "Cmc2_1", "property": "effective masses", "method": {"name": "r²SCAN without spin–orbit coupling or phonons, as the bare bands' conductivity masses, averaged over each edge's carriers at 300 K", "program": "The DFT code and BoltzTraP2 26.3.1"}, "notes": ["A carrier's mass is the harmonic mean over directions.", "The distance to the next band is the least at one k-point, among the states within 0.1 eV of the edge.", "A density-of-states mass gives the effective density of states at 300 K, and can lie under the conductivity mass where a band isn't parabolic.", "Values are capped at 50 mₑ. A heavier mass is only rough, and the interpolation's noise can make it far too light.", "Coordinates of k are in the reciprocal axes of the conventional cell.", "The remaining notes are on the crystal's structure and ground state.", "In our tests on oxides and fluorides of Cu or Ag that is beyond divalent, the gap in r²SCAN was typically 45 to 65% narrower than HSE06's, which may itself be too wide."], "caution": "Some of these results are doubtful; see the notes after them.", "structure": {"cell": {"a": 9.081, "b": 11.52, "c": 5.549}, "sites": [["Ag", "4a", 0, 0.0179, 0], ["Ca", "8b", 0.1904, 0.3827, 0.0171], ["As", "4a", 0, 0.313, 0.5629], ["O", "4a", 0, 0.3092, 0.2592], ["O", "4a", 0, 0.4488, 0.6882], ["O", "8b", 0.1524, 0.2509, 0.6803], ["O", "8b", 0.1556, 0.0133, 0.2539]], "relaxed_in": "r²SCAN", "starting_structure": "a calculated one from the Open Quantum Materials Database"}, "values": {"electron_mass_mₑ": 2.2, "electron_masses_by_direction_mₑ": {"along c": 0.81, "along a": 8.2, "along b": "over 50"}, "electron_density_of_states_mass_mₑ": 9.6, "effective_density_of_conduction_states_at_300_K_per_cm3": 7.4e+20, "conduction_bottom_at": "zone-boundary point k = (0.5, 0.5, 0.5)", "distance_to_the_next_conduction_band_eV": 0.0, "hole_mass_mₑ": 3.5, "hole_masses_by_direction_mₑ": {"along a": 3.2, "along b": 3.5, "along c": 3.6}, "hole_density_of_states_mass_mₑ": 3.0, "effective_density_of_valence_states_at_300_K_per_cm3": 1.3e+20, "valence_top_at": "zone-boundary point k = (0, 1, 0)", "distance_to_the_next_valence_band_eV": 0.1}, "ground_state": {"method": "r²SCAN", "program": "dft", "energy_above_hull_meV_per_atom": 68, "magnetic_order": "none"}, "notes_on_the_results": {"notes": ["Electrons, whose edge lies at the zone-boundary point k = (0.5, 0.5, 0.5): 0.81 mₑ along c, 8.24 along a and 3000 along b, with a harmonic mean of 2.21. Their density-of-states mass, with all bands and valleys, is 9.56 mₑ. Two bands meet at the edge, to within 5 meV.", "The gap of these bands, 1.50 eV, is well under HSE06's with spin–orbit coupling, 2.77, so their edges may be other states than the real ones, or have other shapes."], "on_the_method": {"known_error": "We have no test on bands as narrow as its holes', whose masses depend strongly on the functional, and whose real carriers often hop as small polarons."}}, "run_times": {"this_property": ["r²SCAN single point with band energies, 5 runs (20 atoms, 36 k-points): from 17 s (bands at 42 k-points) to 44 s (bands at 320 k-points) on 16 vCPUs (AMD EPYC), summing to 2.8 min.", "r²SCAN single point with band energies (20 atoms, 36 k-points, bands at 1 k-point): 16 s on 4 vCPUs (AMD EPYC).", "BoltzTraP2, band interpolation and Boltzmann transport (20 atoms, 6 bands, 450 irreducible k-points): 5 s on 4 vCPUs (AMD EPYC).", "Together these used 47 vCPU-minutes."]}}